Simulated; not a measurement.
{"formula": "VFeCoZn", "space_group": "F-43m", "property": "magnetic ordering temperature, exchange couplings and magnons", "method": {"name": "r²SCAN linear response, with a classical Monte Carlo", "program": "The DFT code and UppASD 6.0.2"}, "notes": ["The spins are turned slightly, with all the electrons free to relax, and the energy is mapped on E = −Σ J e·e over pairs of unit vectors, so a positive J favours parallel spins.", "The Curie–Weiss temperature is much rougher than an ordering temperature, and can have the wrong sign where couplings compete.", "A coupling's neighbours are the number of such pairs that an atom of its first site has, on average.", "The remaining notes are on the crystal's structure and ground state.", "r²SCAN puts the magnetic metals Cr, Fe and Co too low in energy beside many of their compounds, so one that has been made can seem unstable, most of all where that element is among its competing phases.", "r²SCAN can give a metal moments that are too large, or that the real one lacks, and can choose the wrong order."], "caution": "Some of these results are doubtful; see the notes after them.", "structure": {"cell": {"a": 5.751}, "sites": [["V", "4a", 0, 0, 0], ["Fe", "4c", 0.25, 0.25, 0.25], ["Co", "4d", 0.75, 0.75, 0.75], ["Zn", "4b", 0.5, 0.5, 0.5]], "relaxed_in": "r²SCAN", "starting_structure": "a calculated one from the Open Quantum Materials Database"}, "values": {"neel_temperature_K": 508, "mean_field_temperature_K": 703, "curie_weiss_temperature_K": 19, "model_keeps_the_order": true, "magnon_bandwidth_meV": 672, "fastest_magnon_speed_km_per_s": 76, "mean_spins_with_what_they_induce_μB": {"Fe": 2.14, "Co": 0.95}, "chief_couplings": [{"pair": "Fe–Co", "distance_Å": 2.88, "neighbours": 4, "spins": "parallel", "J_meV": 31.3}, {"pair": "Fe–Co", "distance_Å": 2.88, "neighbours": 2, "spins": "opposed", "J_meV": 2.8}, {"pair": "Fe–Co", "distance_Å": 4.98, "neighbours": 4, "spins": "opposed", "J_meV": -22.3}, {"pair": "Fe–Co", "distance_Å": 4.98, "neighbours": 4, "spins": "opposed", "J_meV": -3.3}, {"pair": "Fe–Co", "distance_Å": 6.43, "neighbours": 8, "spins": "opposed", "J_meV": 1.3}, {"pair": "Fe–Co", "distance_Å": 6.43, "neighbours": 8, "spins": "parallel", "J_meV": -0.6}, {"pair": "Fe–Co", "distance_Å": 6.43, "neighbours": 8, "spins": "parallel", "J_meV": 0.2}, {"pair": "Fe–Fe", "distance_Å": 4.07, "neighbours": 8, "spins": "opposed", "J_meV": -3.1}, {"pair": "Fe–Fe", "distance_Å": 4.07, "neighbours": 4, "spins": "parallel", "J_meV": -0.1}, {"pair": "Fe–Fe", "distance_Å": 5.75, "neighbours": 4, "spins": "parallel", "J_meV": 4.2}, {"pair": "Fe–Fe", "distance_Å": 5.75, "neighbours": 2, "spins": "parallel", "J_meV": -1.4}, {"pair": "Co–Co", "distance_Å": 4.07, "neighbours": 12, "spins": "67% opposed", "J_meV": -10.7}, {"pair": "Co–Co", "distance_Å": 5.75, "neighbours": 2, "spins": "parallel", "J_meV": -2.2}, {"pair": "Co–Co", "distance_Å": 5.75, "neighbours": 4, "spins": "parallel", "J_meV": 2.1}]}, "ground_state": {"method": "r²SCAN", "program": "dft", "energy_above_hull_meV_per_atom": 110, "magnetic_order": "antiferromagnetic"}, "notes_on_the_results": {"notes": ["In this calculation it is a metal. The spins of Fe are given the atoms' own moments, by Hirshfeld's partitioning, since the DFT code's figure for the moment that turns with each is much smaller, or of the other sign. The magnons depend on that choice, and are rough.", "All of one atom's couplings add up to: Fe +250, Co +261 meV. In such a sum each counts as positive where it favours this order. The model fades them out between 12 and 24 Å, and each sum is of the faded ones, though the chief couplings are given whole. Pairs that the crystal's symmetry relates have different couplings in this order, which no Heisenberg model on a rigid lattice would give. One cause may be that the order strains the cell, so that the pairs' lengths differ from those listed by up to 0.10 Å. The couplings are therefore averaged for all but the magnons, and then add up to: Fe +169, Co +193 meV. In the model, parallel spins lie 104 meV per spin above this order, with the structure held.", "In the model this order is stable against every small turn, so no spiral, canting or other order lies lower.", "Pairs with the small moments of Co carry 89% of the couplings. Such moments change their size as they turn, which the model leaves out, so the temperatures are rough. Couplings that oppose this order cancel 35% of those that favour it. The Monte Carlo's figure is sensitive to errors in that share.", "The magnons are from linear spin-wave theory without anisotropy. The higher magnons would be broadened by the electrons' spin flips.", "The response is on a k-mesh of 864 points, with a smearing of 0.1 eV.", "A metal's distant couplings converge slowly. In our test on 142 metals of up to 16 atoms, by the force theorem, a k-mesh 1.5 times as fine, with the couplings faded out by 36 Å, changed the mean-field temperature by a median 1%. It changed those stiffnesses and magnon speeds that we would give as values by a median 3%, and one in ten by over 14%, and it reversed the order's stability against small turns in 9 of the metals.", "The remaining notes are on the crystal's structure and ground state.", "In its magnetic order, a distortion strains the crystal by up to 1.7%, which is averaged out in the structure that is given."]}, "run_times": {"this_property": ["r²SCAN single point (8 atoms, 150 k-points, spin-polarised, light settings): 10 s on 4 vCPUs (AMD EPYC).", "r²SCAN single point with exchange couplings (8 atoms, 864 k-points, spin-polarised): 18 min on 8 vCPUs (Intel Xeon).", "UppASD, classical Heisenberg Monte Carlo temperature scan with the model's ground state and spin waves (4 spins and 4,872 couplings per cell, supercells of some thousands of spins): 9.2 min on 4 vCPUs (AMD EPYC).", "Together these used 3.0 vCPU-hours."]}}